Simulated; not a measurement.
{"fragment": "SiH3OC(CH3)(CHC(CH3)(O))", "formula": "SiC5H10O2", "face": "Rh(211)", "about": "Part of a network of reactions for the thermal atomic layer deposition of Rh on itself. The slab was cut from the crystal at rev-vdW-DF2's lattice (a = 3.811 Å), and is 8.4 Å thick, with its lowest 50% of atoms held. It has (111) terraces three atoms wide, between (100) steps. In rev-vdW-DF2's tests of this slab with Cl, CO and an adatom, a finer k-mesh than the energies' moved an energy of adsorption by up to 0.02 eV (1.3%), a wider cell (where the site was the same) by 0.006 eV (0.4%), and more held layers by 0.03 eV (1.7%), where the percentages are of those energies' mean size. The clean slab has no moment in rev-vdW-DF2, but r²SCAN+rVV10 has a magnetic state that is 2 meV an atom lower, which isn't used.", "method": "Plane-wave PAW DFT. rev-vdW-DF2 made the structures and vibrations, from starts that learned potentials proposed, and r²SCAN+rVV10, optB88-vdW and RPBE are single points on those structures. optB88-vdW is close kin to rev-vdW-DF2, so their agreement shows little, and RPBE has no dispersion, so it binds large fragments too weakly. A star marks what is adsorbed. Each fragment is alone in its cell on a clean face, where a film that grows is crowded and rough. Energies are electronic, with no zero-point energy unless they say so. The slab is Rh72, with its lowest 36 atoms held, in a cell of 1.07 nm² by 25 Å, with a dipole correction. Its k-mesh is 2×2 shifted for structures and 3×3 for energies, which are extrapolated from a Gaussian smearing of 0.2 eV. Each energy had a search for lower electronic states. rev-vdW-DF2's also tested for a magnet, and the other methods have spin only where it found one. Free molecules and solids were relaxed in rev-vdW-DF2 too, in cells and meshes of their own, and each method has one cutoff for them and the slab. Atoms count as bonded within 1.22 times the sum of their covalent radii plus 0.1 Å, and hollows of different stacking aren't told apart. Wavenumbers are with the slab held still, so by the reduced mass the stretch of a bond to one of its atoms is too low, by up to about half where that atom is much the lighter.", "search": "The learned potential PET-MAD relaxed 112 starts, which were made by bringing the free molecule down onto the face, so a form that lies behind a barrier isn't among them. It then tried 96 changes to the lowest. Another learned potential relaxed 144 more starts. DFT relaxed 1 of the proposed structures.", "known_errors": ["Against 9 binding energies of H, O and small molecules on Ru, Rh and Ir, derived from measurements, the mean absolute error was 0.33 eV (29% of the mean size) in rev-vdW-DF2, 0.49 (43%) in r²SCAN+rVV10, 0.33 (29%) in optB88-vdW and 0.29 (25%) in RPBE. In rev-vdW-DF2, all of them were too strong. RPBE's error is mostly that of NH₃ and two alkanes, which it binds too weakly or not at all. In rev-vdW-DF2, 7 differences between them of over 0.2 eV (0.61 on average) were 25% off, and 100% had the right sign. So rev-vdW-DF2 missed our pass mark (0.2 eV and 25%, with differences under 50% off and 85% right in sign). Trends between faces are barely tested. No measured case had a halogen, a precursor or a large ligand, or was on Mo or a compound.", "A random 75 early fragments were searched again, about three times as hard and from another seed. In rev-vdW-DF2 that found a state over 0.1 eV lower (3% of a mean formation energy) in 6 of them, by at most 0.8 eV. The larger ones among them had had about 50 to 65 starts on PET-MAD, where later ones have 112."], "first_starts_that_became_something_else_on_PET-MAD": {"SiHOC(CH3)(CHC(CH3)(O))* + 2 H*": 66, "SiOC(CH3)(CHC(CH3)(O))* + 3 H*": 22, "SiH2OC(CH3)(CHC(CH3)(O))* + H*": 14, "cyclo[C(CH3)(CHC(CH3)(O))OSi]* + 3 H*": 2, "others": 1}, "adsorption_energy_eV": {"reaction": "SiH3OC(CH3)(CHC(CH3)(O))(g) → SiH3OC(CH3)(CHC(CH3)(O))*", "rev-vdW-DF2": -2.39, "r²SCAN+rVV10": -2.83, "optB88-vdW": -2.43, "RPBE": -0.66, "range": "2.17 eV, 104% of their mean size (0.44 eV without RPBE)", "signs": "agree"}, "formation_energy_eV": {"reaction": "5 CH4(g) + 2 H2O(g) + SiH4(g) → SiH3OC(CH3)(CHC(CH3)(O))* + 9 H2(g)", "rev-vdW-DF2": 2.76, "r²SCAN+rVV10": 3.0, "optB88-vdW": 2.57, "RPBE": 5.54, "range": "2.97 eV, 86% of their mean size (0.43 eV without RPBE)", "signs": "agree"}, "desorption": {"about": "Whole, by detailed balance with an ideal gas, assuming that every collision sticks with no barrier, on 15 sites a nm². It may react sooner. The adsorbate's atoms vibrate harmonically on a rigid slab, with imaginary modes and those under 50 cm⁻¹ raised to that, which understates the entropy of what is loosely bound.", "°C": [200, 300, 400], "rev-vdW-DF2_zero_point_change_on_adsorbing_eV": -0.03, "free_energy_of_adsorption_at_10_Pa_eV": {"rev-vdW-DF2": [-0.96, -0.67, -0.37], "r²SCAN+rVV10": [-1.4, -1.11, -0.81], "optB88-vdW": [-1.0, -0.71, -0.41], "RPBE": [0.76, 1.06, 1.35]}, "log10_rate_constant_per_s": {"rev-vdW-DF2": [-6.4, -2.1, 1.0], "r²SCAN+rVV10": [-11.1, -5.9, -2.3], "optB88-vdW": [-6.8, -2.4, 0.7], "RPBE": [12.0, 13.1, 13.9], "range": [23.1, 19.0, 16.2], "range_without_RPBE": [4.7, 3.8, 3.3]}}, "in_rev-vdW-DF2": {"bonded": "C to 1 Rh (×3); O to 1 Rh (×2)", "bonds_to_the_slab_Å": {"C5–Rh(s)": [2.29], "O6–Rh(s)": [2.08], "C7–Rh(s)": [2.14], "C9–Rh(s)": [2.1], "O14–Rh(s)": [2.28]}, "own_bonds_Å": {"C1–C5": 1.51, "C5–O6": 1.3, "C5–C7": 1.48, "C7–C9": 1.44, "C9–C10": 1.5, "C9–O14": 1.44, "O14–Si15": 1.7, "Si15–H16": 1.49, "Si15–H17": 1.48, "Si15–H18": 1.49}, "bader_charge_e": -0.32, "bader_charges_e": {"C1": 0.01, "C5": 0.69, "O6": -1.03, "C7": -0.11, "C9": 0.36, "C10": 0.04, "O14": -1.3, "Si15": 2.78}, "work_function_eV": {"clean": 5.15, "with_it": 4.31}, "d_band_centre_of_the_bonded_atoms_when_clean_eV": -1.59, "largest_move_of_a_slab_atom_Å": 0.1, "wavenumbers_cm-1": "38 51 69 87 118 144 179 183 188 205 219 236 289 323 359 389 439 487 537 570 664 668 706 800 839 870 899 913 922 951 978 987 1013 1072 1153 1284 1327 1342 1353 1395 1410 1416 1419 1434 2153 2170 2207 2908 2916 2977 2986 3029 3032 3045", "structure_Å": "C1 0.00 0.00 2.75; H2 -0.11 0.10 3.85; H3 0.85 -0.66 2.55; H4 -0.92 -0.46 2.36; C5 0.24 1.37 2.16; O6 1.45 1.82 2.07; C7 -0.95 2.25 2.06; H8 -1.89 1.73 2.26; C9 -0.97 3.68 1.99; C10 0.14 4.61 2.38; H11 0.03 5.57 1.86; H12 0.10 4.80 3.47; H13 1.12 4.17 2.14; O14 -2.24 4.32 2.17; Si15 -3.50 3.74 3.16; H16 -2.90 3.45 4.49; H17 -4.46 4.87 3.21; H18 -4.13 2.52 2.59; Rh(s) 1.21 1.23 0.09; Rh(s) -0.93 2.93 0.03; Rh(s) -2.96 4.67 0.03"}, "run_times": ["a search for a fragment's poses with the learned potential PET-MAD (90 atoms): 1,329 s on 16 vCPUs (AMD EPYC).", "relaxations with a learned potential, and not DFT (90 atoms): 19 s on one shared H100.", "rev-vdW-DF2 relaxation of a slab, 2 runs (72 to 90 atoms): 34 to 338 s each on 16 vCPUs (AMD EPYC, Intel Xeon).", "rev-vdW-DF2 single point on a slab, with a search for lower electronic states, 3 runs (72 to 90 atoms): 25 to 751 s each on 16 vCPUs (AMD EPYC, Intel Xeon).", "r²SCAN+rVV10 single point on a slab, with a search for lower electronic states, 2 runs (72 to 90 atoms): 122 to 236 s each on 16 vCPUs (AMD EPYC, Intel Xeon).", "optB88-vdW single point on a slab, with a search for lower electronic states, 2 runs (72 to 90 atoms): 38 to 295 s each on 16 vCPUs (AMD EPYC, Intel Xeon).", "RPBE single point on a slab, with a search for lower electronic states, 2 runs (72 to 90 atoms): 29 to 243 s each on 16 vCPUs (AMD EPYC, Intel Xeon).", "rev-vdW-DF2 force constants of an adsorbate by finite differences in the DFT code, 3 runs (90 atoms): 643 to 2,119 s each on 16 vCPUs (AMD EPYC, Intel Xeon)."]}